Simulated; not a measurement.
{"formula": "Tl2HgHfCl6", "space_group": "R3", "property": "electric field gradients and quadrupole couplings", "method": {"name": "r²SCAN+rVV10", "program": "dft", "known_error": "These runs use's own PAW data, which differ from the ground state's."}, "notes": ["The gradients are for atoms at rest. Vzz is the tensor's principal value of largest size. A coupling is the size of eQVzz/h, for the isotope's tabulated quadrupole moment Q (Stone, IAEA, INDC(NDS)-0833, 2021). A site's number counts its element's sites in the structure's order.", "Spin–orbit coupling is left out, which can move the gradients at and beside Tl, Hg and Hf. In our tests it moved some heavy elements' by next to nothing, and Bi's in Bi₂Se₃ by over half.", "We haven't compared a gradient at Tl1, Tl2 and Hg with measurement, so the known error doesn't cover it.", "The remaining notes are on the crystal's structure and ground state.", "The gap of a halide in r²SCAN+rVV10 is typically 25 to 35% too narrow, by our tests.", "With spin–orbit coupling a gap in r²SCAN+rVV10 is usually too narrow, so it needn't be nearer the real one than the gap without."], "caution": "The crystal's structure or ground state is in some doubt; see the notes after the results.", "values": {"sites": {"Tl1": {"Vzz_1e21_V_per_m2": -4.97, "asymmetry": 0.0}, "Tl2": {"Vzz_1e21_V_per_m2": -9.66, "asymmetry": 0.0}, "Hg": {"Vzz_1e21_V_per_m2": -1.16, "asymmetry": 0.0, "Vzz_axis": "along c (towards a neighbouring Tl)", "isotope": "201Hg", "quadrupole_coupling_size_MHz": 10.9, "highest_NQR_line_MHz": 5.43}, "Hf": {"Vzz_1e21_V_per_m2": -1.17, "asymmetry": 0.0, "isotope": "177Hf", "quadrupole_coupling_size_MHz": 95.2, "highest_NQR_line_MHz": 20.4}, "Cl1": {"Vzz_1e21_V_per_m2": -5.55, "asymmetry": 0.66, "isotope": "35Cl", "quadrupole_coupling_size_MHz": 11.0, "highest_NQR_line_MHz": 5.87}, "Cl2": {"Vzz_1e21_V_per_m2": 6.62, "asymmetry": 0.7, "isotope": "35Cl", "quadrupole_coupling_size_MHz": 13.1, "highest_NQR_line_MHz": 7.06}}}, "structure": {"cell": {"a": 7.042, "c": 22.915}, "sites": [["Tl", "3a", 0, 0, 0], ["Tl", "3a", 0, 0, 0.4559], ["Hg", "3a", 0, 0, 0.151], ["Hf", "3a", 0, 0, 0.6257], ["Cl", "9b", 0.1145, 0.7916, 0.5633], ["Cl", "9b", 0.1276, 0.3435, 0.3541]], "relaxed_in": "r²SCAN+rVV10", "starting_structure": "a calculated one from the Alexandria database"}, "ground_state": {"method": "r²SCAN+rVV10", "program": "dft", "energy_above_hull_meV_per_atom": 104, "magnetic_order": "none"}, "notes_on_the_results": {"notes": ["The remaining notes are on the crystal's structure and ground state.", "The crystal's relaxation moved far from the starting structure."]}, "run_times": {"this_property": ["r²SCAN+rVV10 single point with electric field gradients (10 atoms, 162 k-points): 90 s on 4 vCPUs (Intel Xeon)."]}}